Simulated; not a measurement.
{"material": "amorphous SiO₂/largely crystalline HfO₂ with an oxide layer of 75% U and 25% Te", "family": "dipole layers between amorphous silica and largely crystalline hafnia", "design": {"dopant": "Te", "codopant": "U", "share": 75}, "added_cations_1e14_per_cm2": {"Te": 1.81, "U": 5.44}, "method": "Learned potentials made this structure. NEP89 quenched the two films, and PET-MAD relaxed them, and then, with every mass set to 25 u, melted the middle of the stack at 5000 K, held it at 3200 K for 4.5 ps, cooled it to 1400 K in 9 ps and then to 100 K, and relaxed it. r²SCAN at 500 eV (PAW, Γ point, dipole correction) then relaxed it for up to 12 steps, towards 0.12 eV/Å. Atoms tagged 0 stayed where the potentials put them, and those tagged 2 moved as one body. The undoped stacks' and crystalline oxides' values were calculated beforehand in the DFT code, with the same PAW files. A threshold shift is the vacuum step of a blank, which is the same stack with a layer of HfO₂, less this stack's.", "check_against_measurements": "This method missed its check: for six elements, differences between mean shifts were 0.32 V off, where 0.25 was allowed and predicting no change gives 0.44. That supports a large change's direction, and not its size. The other quantities are unchecked. No measured shift was compared for Te. No measured shift was compared for U.", "limits": "There is no silicon channel, gate metal or fixed charge, and the layer was put at the interface by hand. The potentials have no explicit long-range electrostatics. PET-MAD's energies favour large dipoles more than r²SCAN's do, so it probably exaggerates differences between layers. The slab's free faces can set its gap. The melt's height is fixed by an assumed volume for each oxide, which the added thickness mostly repeats.", "note": "This is one small glass. Its step scatters from glass to glass by 0.6 to 1.2 V, depending on the layer, so only the mean of many is a prediction. A state's shares are as the DFT code divides it among the atoms, and another division would give other shares.", "zero_of_the_shifts": "The blank only adds HfO₂ to HfO₂, which should shift nothing, yet its vacuum step lies 0.26 ± 0.05 V from that of the stack with no layer, for an unknown cause. So the zero of these shifts is unsure by about that much, and those from the blank were mostly more negative than the measured ones.", "threshold_shift_of_all_cells_V": {"mean": -0.305, "standard_error": 0.071, "cells": 121, "mean_from_the_stack_with_no_layer": -0.029}, "left_out_of_the_mean_because": "the gap was under 0.2 eV", "r2SCAN": {"vacuum_step_hafnia_less_silica_eV": -2.392, "slab_gap_eV": 0.023, "highest_filled_state_shares": {"O": 0.95, "Si": 0.05, "Hf": 0.0, "U": 0.0, "Te": 0.0}, "lowest_empty_state_shares": {"O": 0.09, "Si": 0.0, "Hf": 0.0, "U": 0.91, "Te": 0.0}, "threshold_shift_V": 1.644, "largest_force_left_eV_per_angstrom": 0.446, "dopants": {"Te": {"effective_coordination_number": 3.06, "oxygen_bond_angstrom": 1.918, "share_of_its_oxygens_on_Si": 0.17, "share_of_its_oxygens_on_Hf": 0.5}, "U": {"effective_coordination_number": 4.56, "oxygen_bond_angstrom": 2.02, "share_of_its_oxygens_on_Si": 0.25, "share_of_its_oxygens_on_Hf": 0.43}}, "Si_O_Si_bridges": 42, "oxygens_on_one_Si": 12, "O_O_bonds": 0}, "structure_from_the_learned_potentials": {"cell_angstrom": [10.5, 10.5, 30.0], "elements": "O Si Si O Si Si O O O O O O O O Si Si O Si O O Si O Si O O O O O O O O O Si Si Si Si O Si O O O O O O O O O Si Si Si O O Si O Si Si Si O O Si O Si O O O O O O O O Si O O O O Hf O Hf Hf O O Hf O O Hf O O O O O O O O O Hf O O O O Hf Hf O Hf Hf Hf O O Hf O Hf O O Hf Hf Hf O Hf O Hf Hf O Hf O O O O O O O O O O O O Hf O O Hf O O Hf Hf O O O U O O U Te O O O O O U U U O O O O O O O O U O O Te O O O O", "tags": "001111010100100111101010100001111000001110011111100001000101111000001001212112212111211222221112121212211222212222211212111111122121111222211212111111111111111111111111111111", "positions_angstrom": [[3.792, 8.636, 7.477], [7.759, 6.128, 5.744], [9.611, 1.119, 9.25], [6.401, 9.43, 16.22], [9.774, 8.792, 7.9], [9.802, 0.086, 11.91], [2.529, 9.743, 5.548], [4.147, 5.004, 9.66], [0.84, 8.974, 7.351], [8.879, 8.943, 6.621], [9.82, 1.981, 7.879], [0.315, 0.647, 5.859], [0.029, 0.767, 10.604], [5.934, 2.507, 5.453], [5.158, 8.145, 8.218], [2.923, 3.623, 13.302], [8.624, 4.786, 9.417], [3.135, 1.335, 8.856], [8.174, 0.379, 11.965], [5.305, 6.587, 7.836], [6.856, 10.128, 11.329], [7.894, 6.068, 7.355], [3.012, 4.086, 10.347], [7.062, 10.428, 5.408], [6.341, 3.01, 9.488], [6.581, 5.103, 5.296], [7.075, 1.338, 7.606], [5.059, 8.904, 5.17], [7.426, 7.683, 5.335], [3.202, 0.309, 10.122], [2.59, 3.559, 19.399], [2.528, 10.146, 12.864], [7.783, 3.533, 10.032], [0.003, 4.905, 5.883], [1.467, 10.311, 6.632], [2.9, 5.617, 5.677], [6.392, 8.9, 7.475], [5.436, 4.038, 5.761], [7.495, 4.049, 11.533], [0.088, 0.651, 13.204], [6.444, 0.371, 9.949], [0.161, 3.307, 5.729], [8.515, 2.015, 5.557], [3.497, 3.562, 11.787], [5.406, 10.024, 12.116], [1.16, 5.014, 16.6], [2.667, 2.821, 9.396], [8.549, 8.007, 12.266], [6.1, 1.521, 8.848], [7.073, 1.446, 5.987], [10.377, 5.223, 7.481], [4.625, 1.343, 8.185], [3.629, 8.592, 5.841], [9.634, 7.379, 8.8], [6.535, 8.962, 5.836], [9.963, 1.967, 6.259], [4.356, 5.309, 8.1], [1.781, 5.17, 10.624], [9.2, 5.596, 5.161], [8.271, 4.999, 12.558], [8.637, 2.179, 10.0], [1.622, 0.692, 13.769], [9.319, 10.064, 8.871], [1.372, 5.433, 5.209], [4.016, 4.548, 5.09], [2.956, 5.472, 7.302], [5.168, 4.098, 7.376], [2.117, 0.875, 7.706], [10.094, 6.44, 14.597], [3.246, 7.139, 5.269], [9.157, 5.873, 8.334], [4.177, 4.003, 14.246], [4.293, 7.475, 24.91], [3.186, 0.774, 19.114], [0.795, 10.289, 24.866], [5.762, 4.906, 14.936], [0.75, 8.95, 21.313], [0.795, 3.669, 23.375], [4.295, 8.921, 23.388], [9.847, 7.857, 16.896], [6.047, 5.084, 22.894], [2.338, 10.23, 20.578], [4.792, 6.705, 18.266], [2.955, 2.67, 17.202], [4.294, 3.668, 23.378], [7.008, 1.241, 14.372], [6.235, 9.107, 19.133], [6.046, 10.334, 22.904], [0.794, 5.034, 24.85], [7.792, 10.288, 24.865], [7.797, 5.035, 24.85], [2.545, 5.083, 22.895], [6.009, 6.718, 15.643], [9.577, 3.527, 18.794], [9.576, 4.877, 20.408], [7.792, 2.231, 24.906], [5.984, 3.761, 18.871], [7.792, 7.475, 24.909], [1.827, 4.837, 13.448], [6.043, 6.33, 24.48], [5.896, 10.175, 20.774], [4.292, 2.229, 24.908], [0.795, 8.922, 23.391], [7.799, 3.91, 17.796], [9.857, 10.237, 20.833], [2.545, 2.554, 23.093], [9.545, 7.808, 23.099], [7.794, 8.922, 23.389], [9.543, 10.334, 22.909], [6.234, 4.838, 20.658], [6.043, 7.808, 23.098], [2.544, 10.335, 22.906], [9.544, 6.329, 24.481], [9.543, 1.087, 24.49], [2.544, 6.33, 24.48], [5.436, 1.502, 20.45], [2.428, 5.02, 20.758], [0.794, 2.231, 24.905], [4.319, 2.509, 19.115], [6.044, 1.083, 24.487], [9.047, 10.386, 18.955], [1.157, 3.486, 17.92], [0.698, 1.392, 17.839], [1.301, 9.4, 18.954], [0.735, 4.075, 21.326], [9.64, 7.043, 20.044], [7.436, 7.435, 17.64], [9.543, 2.556, 23.095], [4.298, 10.287, 24.862], [6.308, 6.78, 20.726], [4.295, 5.034, 24.851], [7.853, 5.425, 19.232], [8.623, 5.171, 16.377], [2.256, 7.312, 17.408], [2.793, 0.704, 16.853], [9.545, 5.083, 22.893], [6.042, 2.555, 23.094], [7.793, 3.67, 23.376], [2.545, 7.809, 23.098], [4.331, 4.128, 21.109], [7.655, 7.629, 19.658], [2.544, 1.085, 24.488], [7.858, 9.247, 21.176], [0.794, 7.475, 24.909], [4.873, 8.399, 9.809], [5.282, 8.163, 17.28], [0.791, 1.013, 20.841], [6.423, 3.575, 16.184], [8.35, 7.278, 15.775], [1.703, 6.596, 11.931], [3.45, 7.098, 12.449], [1.56, 0.297, 15.337], [3.791, 9.456, 17.104], [2.164, 2.237, 13.637], [7.209, 5.327, 13.727], [6.108, 1.234, 15.917], [0.031, 4.584, 14.988], [0.99, 7.385, 18.71], [8.176, 1.858, 17.196], [2.396, 6.913, 20.223], [0.808, 5.269, 19.138], [9.867, 8.928, 11.969], [4.198, 0.985, 15.369], [0.045, 2.892, 15.847], [8.174, 8.154, 13.879], [5.353, 1.351, 17.66], [3.636, 9.184, 11.339], [7.9, 3.909, 21.273], [4.166, 9.35, 21.223], [9.6, 0.564, 17.268], [2.029, 8.14, 10.645], [7.353, 8.561, 11.31], [8.8, 6.427, 11.954], [9.481, 4.153, 13.229]]}, "structure_after_r2SCAN": {"cell_angstrom": [10.5, 10.5, 30.0], "elements": "O Si Si O Si Si O O O O O O O O Si Si O Si O O Si O Si O O O O O O O O O Si Si Si Si O Si O O O O O O O O O Si Si Si O O Si O Si Si Si O O Si O Si O O O O O O O O Si O O O O Hf O Hf Hf O O Hf O O Hf O O O O O O O O O Hf O O O O Hf Hf O Hf Hf Hf O O Hf O Hf O O Hf Hf Hf O Hf O Hf Hf O Hf O O O O O O O O O O O O Hf O O Hf O O Hf Hf O O O U O O U Te O O O O O U U U O O O O O O O O U O O Te O O O O", "tags": "001111010100100111101010100001111000001110011111100001000101111000001001212112212111211222221112121212211222212222211212111111122121111222211212111111111111111111111111111111", "positions_angstrom": [[3.792, 8.636, 7.477], [7.759, 6.128, 5.744], [9.599, 1.117, 9.229], [6.231, 9.763, 15.79], [9.779, 8.769, 7.914], [9.904, 0.081, 11.82], [2.529, 9.743, 5.548], [4.189, 4.977, 9.664], [0.84, 8.974, 7.351], [9.022, 8.794, 6.539], [9.82, 1.981, 7.879], [0.315, 0.647, 5.859], [0.09, 0.826, 10.537], [5.934, 2.507, 5.453], [5.158, 8.145, 8.218], [3.132, 3.458, 13.318], [8.628, 4.756, 9.392], [3.142, 1.304, 8.859], [8.271, 0.337, 11.938], [5.305, 6.587, 7.836], [6.942, 10.117, 11.287], [7.894, 6.068, 7.355], [3.092, 4.028, 10.37], [7.062, 10.428, 5.408], [6.32, 3.005, 9.5], [6.581, 5.103, 5.296], [7.075, 1.338, 7.606], [5.059, 8.904, 5.17], [7.426, 7.683, 5.335], [3.222, 0.26, 10.12], [2.751, 3.875, 19.197], [2.63, 10.085, 12.92], [7.771, 3.524, 10.014], [0.003, 4.905, 5.883], [1.467, 10.311, 6.632], [2.9, 5.617, 5.677], [6.392, 8.9, 7.475], [5.436, 4.038, 5.761], [7.485, 4.116, 11.505], [0.181, 0.586, 13.14], [6.458, 0.38, 9.949], [0.161, 3.307, 5.729], [8.515, 2.015, 5.557], [3.626, 3.424, 11.773], [5.522, 9.984, 12.127], [1.236, 4.704, 16.308], [2.693, 2.784, 9.42], [8.7, 8.019, 12.067], [6.099, 1.522, 8.844], [7.073, 1.446, 5.987], [10.377, 5.223, 7.481], [4.625, 1.343, 8.185], [3.629, 8.592, 5.841], [9.623, 7.372, 8.83], [6.535, 8.962, 5.836], [9.963, 1.967, 6.259], [4.356, 5.309, 8.1], [1.898, 5.122, 10.728], [9.2, 5.596, 5.161], [8.494, 5.027, 12.363], [8.614, 2.162, 10.001], [1.677, 0.603, 13.803], [9.302, 10.059, 8.86], [1.372, 5.433, 5.209], [4.016, 4.548, 5.09], [2.956, 5.472, 7.302], [5.168, 4.098, 7.376], [2.117, 0.875, 7.706], [10.302, 6.32, 14.357], [3.246, 7.139, 5.269], [9.157, 5.873, 8.334], [4.488, 3.666, 14.204], [4.342, 7.967, 24.606], [3.404, 1.079, 19.044], [0.844, 10.781, 24.561], [5.962, 5.014, 14.637], [0.699, 9.449, 20.952], [0.844, 4.161, 23.071], [4.344, 9.413, 23.084], [10.246, 7.888, 16.588], [6.096, 5.576, 22.59], [2.427, 10.502, 20.336], [5.251, 7.044, 18.21], [2.857, 2.642, 17.103], [4.343, 4.16, 23.074], [6.725, 1.665, 13.955], [6.387, 9.515, 18.766], [6.096, 10.826, 22.6], [0.843, 5.526, 24.546], [7.841, 10.78, 24.561], [7.846, 5.527, 24.546], [2.594, 5.575, 22.59], [6.181, 6.733, 15.492], [9.65, 3.758, 18.723], [9.636, 5.319, 20.132], [7.841, 2.723, 24.602], [6.071, 4.146, 18.642], [7.841, 7.967, 24.605], [2.127, 4.737, 13.539], [6.093, 6.822, 24.176], [5.978, 10.534, 20.441], [4.342, 2.721, 24.604], [0.844, 9.414, 23.087], [7.883, 4.092, 17.656], [9.893, 10.822, 20.546], [2.594, 3.046, 22.789], [9.594, 8.3, 22.795], [7.844, 9.414, 23.085], [9.592, 10.826, 22.605], [6.331, 5.443, 20.316], [6.093, 8.3, 22.794], [2.593, 10.827, 22.602], [9.593, 6.821, 24.176], [9.592, 1.579, 24.186], [2.593, 6.822, 24.176], [5.676, 1.896, 20.155], [2.531, 5.419, 20.479], [0.844, 2.723, 24.601], [4.482, 2.816, 18.847], [6.093, 1.575, 24.183], [9.242, 10.292, 18.637], [1.216, 3.562, 17.947], [0.584, 1.53, 17.658], [1.704, 9.721, 18.473], [0.804, 4.508, 21.026], [9.868, 7.426, 19.669], [7.757, 7.987, 17.195], [9.592, 3.048, 22.791], [4.348, 10.779, 24.558], [6.834, 7.324, 20.531], [4.344, 5.526, 24.547], [8.001, 5.815, 18.834], [8.901, 5.227, 16.223], [2.441, 7.301, 17.092], [2.642, 0.634, 16.968], [9.594, 5.575, 22.589], [6.092, 3.047, 22.79], [7.842, 4.162, 23.072], [2.594, 8.301, 22.794], [4.442, 4.686, 20.847], [7.959, 8.209, 19.248], [2.593, 1.577, 24.184], [7.943, 9.792, 20.874], [0.844, 7.967, 24.605], [4.925, 8.409, 9.814], [5.489, 8.417, 16.975], [0.944, 1.447, 20.426], [6.626, 3.825, 15.967], [8.716, 7.187, 15.508], [1.875, 6.575, 11.987], [3.634, 7.064, 12.472], [1.477, 0.188, 15.358], [3.932, 9.602, 17.228], [2.206, 2.168, 13.678], [7.655, 5.39, 13.713], [5.846, 1.563, 15.508], [0.159, 4.347, 14.682], [1.157, 7.669, 18.337], [8.15, 1.986, 17.221], [2.479, 7.313, 19.933], [0.928, 5.579, 18.794], [10.014, 8.93, 11.763], [3.997, 0.912, 15.337], [-0.32, 2.682, 15.445], [8.388, 8.17, 13.69], [5.396, 1.751, 17.348], [3.74, 9.178, 11.36], [7.922, 4.416, 20.964], [4.257, 9.703, 20.961], [9.529, 0.738, 16.954], [2.106, 8.065, 10.715], [7.452, 8.558, 11.179], [8.966, 6.45, 11.731], [9.774, 4.123, 12.804]]}, "run_times": ["melt and quench of 2 cells with the learned potential PET-MAD, 64 runs (174 atoms): 2,227 to 6,177 s each on 4 vCPUs (AMD EPYC, Intel Xeon).", "r²SCAN relaxation, 127 runs (174 atoms): 573 to 6,241 s each on 16 vCPUs (AMD EPYC, Intel Xeon).", "HSE06 single point, 4 runs (174 atoms): 844 to 1,177 s each on 16 vCPUs (AMD EPYC)."]}